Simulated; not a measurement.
{"formula": "LaCuSnSe2S", "space_group": "Cmcm", "property": "band gap", "method": {"name": "HSE06, without phonons or spin–orbit coupling, but for the values that name the coupling", "program": "dft", "known_error": "In our tests on 80 compounds of Cu or Ag, HSE06 missed the measured gap by 0.35 eV on average, and was usually too narrow."}, "notes": ["HSE06's band edges were sought on its k-mesh, at points where the ground state's bands lie at or near their edges, and where its own levels pointed to a narrower gap. So a place that symmetry doesn't fix is usually taken from those bands, and is only rough.", "The change that spin–orbit coupling makes to the gap is from HSE06 made self-consistent with it.", "Coordinates of k are in the reciprocal axes of the conventional cell."], "structure": {"cell": {"a": 4.076, "b": 13.313, "c": 10.915}, "sites": [["La", "4a", 0, 0, 0], ["Cu", "4c", 0, 0.4748, 0.25], ["Sn", "4c", 0, 0.7529, 0.25], ["Se", "8f", 0, 0.3504, 0.0823], ["S", "4c", 0, 0.0709, 0.25]], "relaxed_in": "r²SCAN", "starting_structure": "a calculated one from the Open Quantum Materials Database"}, "values": {"band_gap_eV": 1.8, "gap_type": "indirect", "valence_top_at": "Γ", "conduction_bottom_at": "zone-boundary point k = (0, 1, 0)", "least_direct_gap_eV": 1.97, "least_direct_gap_at": "near k = (0, 0.67, 0)", "band_gap_with_spin_orbit_eV": 1.78, "least_direct_gap_with_spin_orbit_eV": 1.94}, "ground_state": {"method": "r²SCAN", "program": "dft", "energy_above_hull_meV_per_atom": 120, "band_gap_eV": 1.35, "band_gap_with_spin_orbit_eV": 1.34, "magnetic_order": "none"}, "run_times": {"this_property": ["HSE06 single point with band energies, 2 runs (12 atoms): 10 s (12 k-points, bands at 1 k-point) and 41 s (81 k-points, bands at 8 k-points) on 16 vCPUs (AMD EPYC).", "HSE06+SOC single point with band energies (12 atoms, 12 k-points, bands at 1 k-point): 70 s on 16 vCPUs (AMD EPYC).", "Together these used 32 vCPU-minutes."]}}